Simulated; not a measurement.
{"formula": "Rb2U2PuTe6", "space_group": "C2/m", "property": "Bader charges", "method": {"name": "r²SCAN+rVV10, with Bader's analysis of the density", "program": "our DFT code", "known_error": "In our tests on over 100 crystals, our DFT code's and VASP's mean charges of an element differed by 0.01 e in the median, and by about 0.3 e at most, in perchlorates, where our DFT code's match a calculation with all the electrons."}, "notes": ["A Bader charge is not an oxidation state: in a salt it's usually smaller, and in an alloy it also counts how the atoms share the space.", "Our own script averages the atoms' charges, and gives any maximum of the density on a bond between two like atoms of a non-metal or metalloid to those atoms.", "The values leave out spin–orbit coupling.", "The remaining notes are on the crystal's structure and ground state.", "A partly filled 5f shell has several states in r²SCAN, and a calculation can end in one that is up to 0.1 eV per atom above the lowest, with another gap and another ranking of the magnetic orders.", "The ground state's moments on uranium and plutonium are the spins alone, without the orbital moments that spin–orbit coupling brings. The real moments on uranium and plutonium, and their order, may be quite different, or they may vanish.", "r²SCAN+rVV10 can choose the wrong magnetic order, or give one to a crystal that really has none."], "caution": "The crystal's structure or ground state is in some doubt; see the notes after the results.", "values": {"mean_charges_e": {"Rb": 0.8, "U": 1.77, "Pu": 1.61, "Te": -1.12}, "mean_basin_volumes_Å3": {"Rb": 30.7, "U": 23.7, "Pu": 23.6, "Te": 50.2}}, "structure": {"cell": {"a": 7.878, "b": 13.459, "c": 8.931, "beta": 106.79}, "sites": [["Rb", "4g", 0, 0.1655, 0], ["U", "4h", 0, 0.3326, 0.5], ["Pu", "2c", 0, 0, 0.5], ["Te", "4i", 0.2731, 0, 0.2988], ["Te", "8j", 0.2353, 0.1677, 0.7036]], "relaxed_in": "r²SCAN+rVV10", "starting_structure": "a calculated one from the Alexandria database"}, "ground_state": {"method": "r²SCAN+rVV10", "program": "our DFT code", "energy_above_hull_meV_per_atom": 26, "magnetic_order": "antiferromagnetic"}, "notes_on_the_results": {"notes": ["The basins leave out 4% of the cell, where the density is under 0.001 electrons per bohr³.", "The remaining notes are on the crystal's structure and ground state.", "Relaxing the crystal in its magnetic order failed or led to another order, so its structure is not its own minimum.", "The ground state's band edges weren't searched for again with spin–orbit coupling, so its gap with that may be too wide.", "In r²SCAN+rVV10, a gap as narrow as this crystal's is often half the real one, or less."]}, "run_times": {"this_property": ["Our DFT code, r²SCAN+rVV10 single point with Bader charges (22 atoms, 50 k-points, spin-polarised): 38 min on 16 vCPUs (Intel Xeon)."]}}